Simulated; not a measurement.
{"material": "amorphous Ti₀.₈Al₀.₂O₁.₉ on InGaAs₂", "family": "amorphous insulators on silicon, germanium and other cubic channels", "design": {"channel": "InGaAs2", "host": "Ti", "guest": "Al", "share": 0.2, "nitrogen": 0}, "what": "one periodic stack of amorphous Ti₀.₈Al₀.₂O₁.₉ and InGaAs₂(001), with two interfaces", "formula": "Al10Ga24In24Ti40As40O107", "method": "A stack is periodic, with two abrupt interfaces on InGaAs₂(001), and has no native oxide, interlayer, hydrogen or fixed charge. Both of the channel's faces end in Ga and In. The insulator has just enough extra anions to take the electrons of the faces' cut bonds. The channel is an unstrained, ordered cell of eight atoms, and not a random alloy. The insulator was melted and quenched between the faces by the learned potential PET-MAD, with every mass set to 25 u, under restraints that keep the channel whole, its back bonds free of anions, the anions apart and the film unpolarised. Then r²SCAN relaxed it for up to about eight steps at one k-point, with the channel's inner planes held, and lined up the two sides by the potentials at their atoms. The insulator's edges are medians over 6 cells of the glass alone, which PET-MAD quenched and r²SCAN relaxed. They are from PBE0 with 1/ε∞ of exact exchange, in one snapshot of PET-MAD's zero-point and 300 K vibrations. The channel's edges are HSE06's at r²SCAN's lattice, with the valence edge raised as spin–orbit coupling raises r²SCAN's. The code is our DFT code, but for the channel's lattice and spin–orbit shift and the glass's ε∞, which are VASP's.", "check_against_measurements": {"summary": "This method failed its check, against internal photoemission from one group on 12 channels and photoemission from seven groups on silicon. Between channels, a change in the insulator's conduction edge over the channel's valence edge was 0.68 eV off (root mean square), where 0.5 was allowed and predicting no change gives 0.70. A change of insulator was 0.69 eV off for electrons, against 0.64, and 0.87 for holes, against 0.92. Without silica, both were about twice as far off as predicting no change. Against internal photoemission, the conduction edges of insulators other than silica lay 0.5 eV too low on silicon, on average, and 0.5 eV too high on germanium. Barriers for holes were 0.7 eV too high on average, and Al₂O₃'s and HfO₂'s on silicon 0.9 to 2.3 eV too high. Nine of the alloy channels weren't compared, SiGe among them. The channel's gap, which the barrier for electrons subtracts, is unchecked, as are the density, the permittivity and the bonds.", "properties": {}}, "caveats": ["The potential feels no long-range field, and it sets where the ions near the interface end up, and so the interface's dipole. Melting eight pairs again in r²SCAN moved their mean barriers by up to 0.7 eV, and the standard errors leave that out.", "A stack has a gap if r²SCAN gives it over 0.3 eV at its one k-point. The others are averaged in, and the mean is unsound if they are the majority.", "By our own rule, a cell is partly crystallised if its cations' strongest Bragg peak is over half a perfect crystal's. Glassy ones have 0.15 to 0.4 of it, and some lie between.", "The hybrid's gaps of these glasses can miss those of real films by about 2 eV either way. Silica's is 9.9 eV against a measured 8.9 (Afanas'ev and Stesmans, 2000)."], "this_stack": {"electron_barrier_ev": 1.589, "hole_barrier_ev": 2.612, "r2scan_gap_at_one_k_point_ev": 1.554}, "mean_of_all_stacks": {"electron_barrier_ev": 1.65, "hole_barrier_ev": 2.548, "percent_with_a_gap": 100.0}, "partly_crystallised": false, "strongest_bragg_peak_of_the_cations": 0.198, "mean_atom_of_the_channel_faces": {"bonds_to_insulator_anions": 2.312, "bonds_to_insulator_cations": 0.375, "bonds_along_the_face": 0.0, "share_with_under_four_bonds": 0.0}, "largest_force_left_ev_angstrom": 0.271, "quench_ps": 14.1, "structure_from_learned_potential": {"lattice_angstrom": [[11.782, 0.0, 0.0], [0.0, 11.782, 0.0], [0.0, 0.0, 31.406]], "sites_fractional": [["Ga", 0.0408, 0.0263, 0.4627], ["In", 0.2578, 0.28, 0.468], ["Ga", 0.9691, 0.5128, 0.4712], ["In", 0.2718, 0.7488, 0.4571], ["Ga", 0.4717, 0.9823, 0.4608], ["In", 0.7775, 0.2734, 0.4733], ["Ga", 0.525, 0.4774, 0.4755], ["In", 0.7021, 0.7509, 0.4727], ["As", 0.1044, 0.3942, 0.4254], ["As", 0.3822, 0.1388, 0.4224], ["As", 0.1185, 0.8715, 0.4198], ["As", 0.4044, 0.6099, 0.4208], ["As", 0.6225, 0.3627, 0.4216], ["As", 0.8889, 0.1276, 0.4247], ["As", 0.6002, 0.8708, 0.4158], ["As", 0.8704, 0.6481, 0.4252], ["Ga", 0.0023, 0.2546, 0.3768], ["In", 0.2524, 0.0047, 0.3749], ["Ga", 0.996, 0.7503, 0.375], ["In", 0.25, 0.5032, 0.3761], ["Ga", 0.503, 0.2493, 0.3741], ["In", 0.7508, 0.0013, 0.3766], ["Ga", 0.4944, 0.7415, 0.3715], ["In", 0.7513, 0.5045, 0.3773], ["As", 0.1151, 0.125, 0.3282], ["As", 0.385, 0.375, 0.3282], ["As", 0.1151, 0.625, 0.3282], ["As", 0.385, 0.875, 0.3282], ["As", 0.6151, 0.125, 0.3282], ["As", 0.885, 0.375, 0.3282], ["As", 0.6151, 0.625, 0.3282], ["As", 0.885, 0.875, 0.3282], ["Ga", 0.0, 0.0, 0.2814], ["In", 0.25, 0.25, 0.2814], ["Ga", 0.0, 0.5, 0.2814], ["In", 0.25, 0.75, 0.2814], ["Ga", 0.5, 0.0, 0.2814], ["In", 0.75, 0.25, 0.2814], ["Ga", 0.5, 0.5, 0.2814], ["In", 0.75, 0.75, 0.2814], ["As", 0.1151, 0.375, 0.2345], ["As", 0.385, 0.125, 0.2345], ["As", 0.1151, 0.875, 0.2345], ["As", 0.385, 0.625, 0.2345], ["As", 0.6151, 0.375, 0.2345], ["As", 0.885, 0.125, 0.2345], ["As", 0.6151, 0.875, 0.2345], ["As", 0.885, 0.625, 0.2345], ["Ga", 0.0, 0.25, 0.1876], ["In", 0.25, 0.0, 0.1876], ["Ga", 0.0, 0.75, 0.1876], ["In", 0.25, 0.5, 0.1876], ["Ga", 0.5, 0.25, 0.1876], ["In", 0.75, 0.0, 0.1876], ["Ga", 0.5, 0.75, 0.1876], ["In", 0.75, 0.5, 0.1876], ["As", 0.1151, 0.125, 0.1407], ["As", 0.385, 0.375, 0.1407], ["As", 0.1151, 0.625, 0.1407], ["As", 0.385, 0.875, 0.1407], ["As", 0.6151, 0.125, 0.1407], ["As", 0.885, 0.375, 0.1407], ["As", 0.6151, 0.625, 0.1407], ["As", 0.885, 0.875, 0.1407], ["Ga", 0.0022, 0.0025, 0.0965], ["In", 0.2532, 0.2469, 0.0926], ["Ga", 0.0028, 0.5018, 0.0943], ["In", 0.2519, 0.75, 0.0895], ["Ga", 0.5002, 0.0037, 0.0951], ["In", 0.7407, 0.258, 0.0961], ["Ga", 0.4935, 0.5105, 0.093], ["In", 0.7518, 0.7482, 0.0945], ["As", 0.1323, 0.3919, 0.0477], ["As", 0.3886, 0.1201, 0.0442], ["As", 0.1187, 0.8955, 0.0472], ["As", 0.389, 0.6268, 0.0391], ["As", 0.6142, 0.3876, 0.0495], ["As", 0.8882, 0.1373, 0.054], ["As", 0.6315, 0.8934, 0.052], ["As", 0.8846, 0.6234, 0.0465], ["Ga", 0.9926, 0.2759, 0.0116], ["In", 0.268, 0.9899, 0.9909], ["Ga", 0.9932, 0.769, 0.0079], ["In", 0.2591, 0.4853, 0.9824], ["Ga", 0.4833, 0.2747, 0.0043], ["In", 0.7682, 0.0201, 0.0024], ["Ga", 0.5278, 0.7668, 0.0057], ["In", 0.7654, 0.4841, 0.9983], ["O", 0.6772, 0.9588, 0.9479], ["O", 0.4067, 0.3206, 0.7064], ["O", 0.2425, 0.5963, 0.8334], ["Al", 0.059, 0.6532, 0.7135], ["Ti", 0.1646, 0.2284, 0.9268], ["O", 0.5276, 0.7351, 0.7836], ["O", 0.3819, 0.4315, 0.498], ["Ti", 0.5791, 0.8134, 0.8272], ["Ti", 0.3375, 0.5967, 0.8777], ["O", 0.0579, 0.0009, 0.5208], ["O", 0.7442, 0.3985, 0.8218], ["Ti", 0.1268, 0.6627, 0.5513], ["Ti", 0.761, 0.8247, 0.9396], ["O", 0.4145, 0.0042, 0.9009], ["Ti", 0.2703, 0.2402, 0.8282], ["O", 0.3146, 0.1781, 0.6279], ["O", 0.9183, 0.2879, 0.7076], ["O", 0.0972, 0.9304, 0.6373], ["O", 0.9163, 0.7506, 0.8269], ["O", 0.9957, 0.2242, 0.5529], ["O", 0.7797, 0.7942, 0.6165], ["O", 0.8515, 0.1316, 0.8722], ["Ti", 0.3393, 0.8649, 0.5462], ["Ti", 0.7327, 0.0532, 0.9009], ["Al", 0.4816, 0.6632, 0.7383], ["O", 0.0142, 0.0838, 0.7268], ["O", 0.6418, 0.5938, 0.8551], ["Ti", 0.5979, 0.4579, 0.8317], ["Ti", 0.7388, 0.5909, 0.617], ["Al", 0.7312, 0.505, 0.5232], ["O", 0.2537, 0.7072, 0.5208], ["O", 0.5649, 0.3655, 0.8766], ["O", 0.3273, 0.7499, 0.886], ["O", 0.4666, 0.809, 0.5714], ["O", 0.8451, 0.2363, 0.6325], ["Al", 0.9767, 0.2578, 0.6049], ["O", 0.6827, 0.9666, 0.5802], ["O", 0.1004, 0.6412, 0.7672], ["O", 0.6403, 0.5872, 0.4889], ["O", 0.3151, 0.6886, 0.6304], ["O", 0.8175, 0.0269, 0.6765], ["O", 0.9007, 0.3757, 0.978], ["O", 0.523, 0.4232, 0.775], ["O", 0.5837, 0.2717, 0.9586], ["O", 0.4741, 0.937, 0.8209], ["Ti", 0.4103, 0.8629, 0.9168], ["O", 0.618, 0.4023, 0.526], ["O", 0.2315, 0.1232, 0.6941], ["Ti", 0.9287, 0.6311, 0.7882], ["O", 0.2347, 0.4006, 0.6482], ["Al", 0.9895, 0.4306, 0.9354], ["O", 0.9206, 0.687, 0.7292], ["O", 0.613, 0.2237, 0.6102], ["O", 0.8427, 0.4331, 0.4945], ["Ti", 0.9895, 0.1269, 0.8332], ["Ti", 0.1768, 0.7392, 0.9277], ["O", 0.9618, 0.5712, 0.9301], ["Ti", 0.7571, 0.6528, 0.72], ["Ti", 0.0219, 0.389, 0.7246], ["O", 0.7302, 0.803, 0.7056], ["Ti", 0.7081, 0.3072, 0.6415], ["O", 0.9428, 0.5438, 0.8437], ["O", 0.1292, 0.3816, 0.9465], ["O", 0.8008, 0.5848, 0.67], ["Ti", 0.6147, 0.8197, 0.5858], ["Ti", 0.9338, 0.6587, 0.8844], ["O", 0.6964, 0.7752, 0.5396], ["O", 0.4452, 0.9528, 0.7264], ["O", 0.9452, 0.9906, 0.817], ["O", 0.0222, 0.1904, 0.9631], ["O", 0.2542, 0.2803, 0.8829], ["O", 0.6026, 0.5803, 0.7228], ["Ti", 0.445, 0.886, 0.676], ["O", 0.2424, 0.245, 0.5356], ["O", 0.6695, 0.4977, 0.9425], ["O", 0.6435, 0.7273, 0.9651], ["O", 0.0459, 0.5886, 0.513], ["Al", 0.383, 0.4695, 0.7912], ["O", 0.1343, 0.1728, 0.8061], ["O", 0.7966, 0.5818, 0.5641], ["Al", 0.8519, 0.8844, 0.834], ["O", 0.1138, 0.7102, 0.9784], ["O", 0.4676, 0.5029, 0.6664], ["Ti", 0.1224, 0.4938, 0.6263], ["Ti", 0.1933, 0.0549, 0.641], ["O", 0.4345, 0.5519, 0.577], ["O", 0.2427, 0.0224, 0.7668], ["O", 0.6495, 0.3377, 0.6952], ["Ti", 0.1962, 0.7844, 0.639], ["Al", 0.4767, 0.0609, 0.855], ["Ti", 0.3605, 0.9324, 0.7752], ["O", 0.2946, 0.7997, 0.7787], ["O", 0.3662, 0.8856, 0.4867], ["O", 0.0549, 0.755, 0.8941], ["O", 0.3072, 0.9225, 0.6503], ["Al", 0.2393, 0.6632, 0.7836], ["O", 0.1639, 0.0764, 0.5822], ["O", 0.2498, 0.1436, 0.9584], ["O", 0.9596, 0.4521, 0.7727], ["Ti", 0.7411, 0.8975, 0.6613], ["O", 0.7812, 0.6083, 0.7767], ["Ti", 0.1473, 0.1328, 0.7453], ["Ti", 0.8493, 0.8504, 0.561], ["Ti", 0.9159, 0.2061, 0.9184], ["Ti", 0.704, 0.0339, 0.5291], ["O", 0.4375, 0.8622, 0.9739], ["Ti", 0.3446, 0.4468, 0.5558], ["O", 0.5846, 0.904, 0.6475], ["O", 0.695, 0.4403, 0.615], ["O", 0.2442, 0.8795, 0.9394], ["O", 0.927, 0.351, 0.8923], ["O", 0.8127, 0.9146, 0.8891], ["O", 0.2427, 0.5824, 0.926], ["Ti", 0.8916, 0.3912, 0.8265], ["O", 0.1289, 0.1526, 0.4757], ["O", 0.3937, 0.152, 0.8257], ["O", 0.5519, 0.7888, 0.8887], ["O", 0.6007, 0.672, 0.6175], ["O", 0.6161, 0.0882, 0.8693], ["O", 0.0565, 0.1537, 0.8883], ["O", 0.7119, 0.1935, 0.5281], ["O", 0.2871, 0.3615, 0.7961], ["Ti", 0.9258, 0.1426, 0.6823], ["O", 0.4802, 0.1703, 0.5348], ["O", 0.1974, 0.8351, 0.5758], ["O", 0.4037, 0.384, 0.9702], ["O", 0.4214, 0.326, 0.5795], ["O", 0.8182, 0.938, 0.5108], ["O", 0.0615, 0.5144, 0.6896], ["O", 0.0131, 0.4012, 0.6139], ["O", 0.1486, 0.7498, 0.6904], ["O", 0.152, 0.2974, 0.7255], ["O", 0.5876, 0.9962, 0.4982], ["Ti", 0.5344, 0.4224, 0.7126], ["Ti", 0.451, 0.6166, 0.6304], ["O", 0.7943, 0.1416, 0.948], ["Ti", 0.2829, 0.2796, 0.6787], ["O", 0.9919, 0.7905, 0.5531], ["O", 0.7877, 0.6997, 0.9047], ["O", 0.8714, 0.8479, 0.9796], ["O", 0.2007, 0.5084, 0.5704], ["O", 0.0971, 0.6557, 0.6134], ["Ti", 0.5725, 0.2723, 0.5569], ["Al", 0.1098, 0.1508, 0.5331], ["O", 0.7127, 0.869, 0.8148], ["O", 0.0453, 0.1612, 0.6441], ["O", 0.9253, 0.2499, 0.8085], ["O", 0.4534, 0.7383, 0.6907], ["Ti", 0.5428, 0.3998, 0.9319], ["O", 0.4777, 0.5683, 0.9182], ["O", 0.4384, 0.5161, 0.8399], ["Ti", 0.3466, 0.169, 0.5694], ["Ti", 0.0641, 0.935, 0.5749], ["Ti", 0.6151, 0.6357, 0.9109], ["O", 0.3558, 0.5857, 0.7563], ["O", 0.9154, 0.9659, 0.5888], ["O", 0.3564, 0.0094, 0.5594]]}, "structure_after_r2scan": {"lattice_angstrom": [[11.782, 0.0, 0.0], [0.0, 11.782, 0.0], [0.0, 0.0, 31.406]], "sites_fractional": [["Ga", 0.0384, 0.018, 0.4615], ["In", 0.2553, 0.2699, 0.4688], ["Ga", 0.9673, 0.5107, 0.4717], ["In", 0.2687, 0.7362, 0.4576], ["Ga", 0.4568, 0.9712, 0.4565], ["In", 0.7847, 0.2629, 0.4777], ["Ga", 0.522, 0.4679, 0.4752], ["In", 0.6953, 0.7456, 0.4745], ["As", 0.102, 0.3885, 0.4268], ["As", 0.3772, 0.1354, 0.4204], ["As", 0.1176, 0.862, 0.42], ["As", 0.4035, 0.6025, 0.42], ["As", 0.6259, 0.3514, 0.4235], ["As", 0.8879, 0.1239, 0.4249], ["As", 0.597, 0.8633, 0.4157], ["As", 0.8668, 0.6466, 0.426], ["Ga", 0.0007, 0.2524, 0.3771], ["In", 0.2474, 0.9997, 0.3748], ["Ga", 0.9932, 0.7462, 0.3748], ["In", 0.2455, 0.4978, 0.3764], ["Ga", 0.5026, 0.2478, 0.3742], ["In", 0.7469, 0.9986, 0.3776], ["Ga", 0.491, 0.7368, 0.371], ["In", 0.7474, 0.4999, 0.3786], ["As", 0.1151, 0.125, 0.3282], ["As", 0.385, 0.375, 0.3282], ["As", 0.1151, 0.625, 0.3282], ["As", 0.385, 0.875, 0.3282], ["As", 0.6151, 0.125, 0.3282], ["As", 0.885, 0.375, 0.3282], ["As", 0.6151, 0.625, 0.3282], ["As", 0.885, 0.875, 0.3282], ["Ga", 0.0, 0.0, 0.2814], ["In", 0.25, 0.25, 0.2814], ["Ga", 0.0, 0.5, 0.2814], ["In", 0.25, 0.75, 0.2814], ["Ga", 0.5, 0.0, 0.2814], ["In", 0.75, 0.25, 0.2814], ["Ga", 0.5, 0.5, 0.2814], ["In", 0.75, 0.75, 0.2814], ["As", 0.1151, 0.375, 0.2345], ["As", 0.385, 0.125, 0.2345], ["As", 0.1151, 0.875, 0.2345], ["As", 0.385, 0.625, 0.2345], ["As", 0.6151, 0.375, 0.2345], ["As", 0.885, 0.125, 0.2345], ["As", 0.6151, 0.875, 0.2345], ["As", 0.885, 0.625, 0.2345], ["Ga", 0.0, 0.25, 0.1876], ["In", 0.25, 0.0, 0.1876], ["Ga", 0.0, 0.75, 0.1876], ["In", 0.25, 0.5, 0.1876], ["Ga", 0.5, 0.25, 0.1876], ["In", 0.75, 0.0, 0.1876], ["Ga", 0.5, 0.75, 0.1876], ["In", 0.75, 0.5, 0.1876], ["As", 0.1151, 0.125, 0.1407], ["As", 0.385, 0.375, 0.1407], ["As", 0.1151, 0.625, 0.1407], ["As", 0.385, 0.875, 0.1407], ["As", 0.6151, 0.125, 0.1407], ["As", 0.885, 0.375, 0.1407], ["As", 0.6151, 0.625, 0.1407], ["As", 0.885, 0.875, 0.1407], ["Ga", 0.0047, 0.9996, 0.0959], ["In", 0.2554, 0.2435, 0.0921], ["Ga", 0.0036, 0.4993, 0.0936], ["In", 0.2547, 0.7445, 0.0898], ["Ga", 0.5005, 0.0022, 0.0949], ["In", 0.7438, 0.2542, 0.0957], ["Ga", 0.4955, 0.5066, 0.0925], ["In", 0.7521, 0.7466, 0.0946], ["As", 0.1276, 0.3816, 0.0459], ["As", 0.3855, 0.1104, 0.043], ["As", 0.1186, 0.8862, 0.0466], ["As", 0.3854, 0.6158, 0.0382], ["As", 0.6136, 0.3798, 0.0486], ["As", 0.8843, 0.126, 0.0528], ["As", 0.6272, 0.8868, 0.0511], ["As", 0.8796, 0.6157, 0.0463], ["Ga", 0.9877, 0.2616, 0.0104], ["In", 0.2728, 0.9654, 0.9898], ["Ga", 0.9861, 0.7625, 0.0089], ["In", 0.2556, 0.4627, 0.9813], ["Ga", 0.4845, 0.2623, 0.0039], ["In", 0.765, 0.0052, 0.0009], ["Ga", 0.5236, 0.7561, 0.0058], ["In", 0.7647, 0.4738, 0.9971], ["O", 0.6687, 0.9409, 0.9462], ["O", 0.396, 0.297, 0.7061], ["O", 0.244, 0.551, 0.829], ["Al", 0.0489, 0.6277, 0.7132], ["Ti", 0.1581, 0.2003, 0.9253], ["O", 0.5209, 0.6993, 0.7819], ["O", 0.3787, 0.417, 0.4976], ["Ti", 0.5753, 0.7646, 0.8276], ["Ti", 0.3323, 0.5751, 0.8777], ["O", 0.0546, 0.9861, 0.5189], ["O", 0.7384, 0.3837, 0.8212], ["Ti", 0.1463, 0.6339, 0.5517], ["Ti", 0.7543, 0.8086, 0.9392], ["O", 0.4057, 0.9808, 0.9], ["Ti", 0.2647, 0.1975, 0.8251], ["O", 0.3078, 0.1584, 0.6279], ["O", 0.9046, 0.266, 0.7062], ["O", 0.0846, 0.9056, 0.635], ["O", 0.9057, 0.7269, 0.8253], ["O", 0.9999, 0.2116, 0.5504], ["O", 0.7587, 0.8163, 0.6206], ["O", 0.8389, 0.112, 0.8696], ["Ti", 0.3293, 0.8485, 0.5463], ["Ti", 0.7211, 0.0324, 0.8984], ["Al", 0.4687, 0.6365, 0.7364], ["O", 0.0003, 0.0569, 0.7238], ["O", 0.63, 0.5923, 0.8527], ["Ti", 0.5919, 0.4476, 0.8295], ["Ti", 0.7099, 0.5505, 0.6175], ["Al", 0.7245, 0.4976, 0.522], ["O", 0.2716, 0.6818, 0.5209], ["O", 0.5646, 0.3522, 0.8744], ["O", 0.3212, 0.7258, 0.8811], ["O", 0.4512, 0.7934, 0.5745], ["O", 0.8406, 0.2157, 0.6304], ["Al", 0.9719, 0.234, 0.6028], ["O", 0.6443, 0.9618, 0.5806], ["O", 0.09, 0.6199, 0.767], ["O", 0.6374, 0.5811, 0.4875], ["O", 0.2994, 0.6671, 0.6283], ["O", 0.7938, 0.0193, 0.6797], ["O", 0.9001, 0.3655, 0.9775], ["O", 0.5103, 0.409, 0.7757], ["O", 0.5817, 0.2541, 0.9569], ["O", 0.4683, 0.889, 0.8234], ["Ti", 0.4015, 0.8395, 0.9154], ["O", 0.6077, 0.4008, 0.5269], ["O", 0.2231, 0.0995, 0.6934], ["Ti", 0.9164, 0.6066, 0.7868], ["O", 0.2241, 0.3779, 0.6482], ["Al", 0.9888, 0.4073, 0.9333], ["O", 0.9084, 0.655, 0.727], ["O", 0.6084, 0.1946, 0.6176], ["O", 0.8409, 0.4293, 0.4951], ["Ti", 0.9775, 0.1023, 0.8314], ["Ti", 0.1655, 0.717, 0.9271], ["O", 0.9662, 0.5484, 0.9264], ["Ti", 0.7436, 0.6272, 0.7188], ["Ti", 0.0122, 0.3633, 0.7238], ["O", 0.7138, 0.7771, 0.7088], ["Ti", 0.7029, 0.2785, 0.646], ["O", 0.9346, 0.522, 0.8418], ["O", 0.13, 0.3569, 0.9418], ["O", 0.7834, 0.5543, 0.6673], ["Ti", 0.6011, 0.8084, 0.5881], ["Ti", 0.9283, 0.6386, 0.883], ["O", 0.6831, 0.7729, 0.5416], ["O", 0.4247, 0.9268, 0.7311], ["O", 0.9302, 0.9669, 0.8147], ["O", 0.0146, 0.1757, 0.9612], ["O", 0.2547, 0.2319, 0.8799], ["O", 0.5913, 0.5562, 0.7203], ["Ti", 0.4234, 0.8665, 0.6795], ["O", 0.2511, 0.2184, 0.5357], ["O", 0.6649, 0.482, 0.9414], ["O", 0.6392, 0.7102, 0.9659], ["O", 0.0504, 0.5878, 0.5121], ["Al", 0.3641, 0.4528, 0.7952], ["O", 0.1246, 0.1452, 0.8042], ["O", 0.7783, 0.5626, 0.5676], ["Al", 0.8386, 0.8595, 0.8322], ["O", 0.0974, 0.6973, 0.9766], ["O", 0.4544, 0.4846, 0.6659], ["Ti", 0.1126, 0.4717, 0.6271], ["Ti", 0.179, 0.0328, 0.6391], ["O", 0.4349, 0.5412, 0.577], ["O", 0.2114, 0.9798, 0.7634], ["O", 0.6399, 0.3199, 0.698], ["Ti", 0.1781, 0.7631, 0.6373], ["Al", 0.4695, 0.0188, 0.8518], ["Ti", 0.3428, 0.9127, 0.7807], ["O", 0.2858, 0.7745, 0.7835], ["O", 0.3594, 0.8736, 0.487], ["O", 0.0494, 0.7357, 0.8903], ["O", 0.2923, 0.8993, 0.6492], ["Al", 0.2299, 0.6382, 0.7835], ["O", 0.1539, 0.0545, 0.5822], ["O", 0.2403, 0.1181, 0.9583], ["O", 0.9501, 0.4294, 0.7714], ["Ti", 0.7148, 0.8878, 0.6687], ["O", 0.7676, 0.5859, 0.7756], ["Ti", 0.135, 0.1001, 0.7432], ["Ti", 0.8183, 0.8858, 0.5648], ["Ti", 0.9089, 0.1822, 0.9159], ["Ti", 0.6559, 0.0515, 0.5334], ["O", 0.4291, 0.8476, 0.9733], ["Ti", 0.349, 0.4351, 0.5555], ["O", 0.5609, 0.8933, 0.6528], ["O", 0.6673, 0.398, 0.6106], ["O", 0.2388, 0.8536, 0.9374], ["O", 0.9213, 0.3285, 0.8908], ["O", 0.8013, 0.8945, 0.8869], ["O", 0.2363, 0.5647, 0.9261], ["Ti", 0.885, 0.3689, 0.8258], ["O", 0.131, 0.1397, 0.4753], ["O", 0.3688, 0.0794, 0.8171], ["O", 0.5446, 0.767, 0.8922], ["O", 0.5923, 0.6576, 0.6203], ["O", 0.6045, 0.0642, 0.8655], ["O", 0.0455, 0.1247, 0.8868], ["O", 0.7098, 0.2054, 0.5342], ["O", 0.2961, 0.3227, 0.7972], ["Ti", 0.9146, 0.1222, 0.6808], ["O", 0.5041, 0.1516, 0.5466], ["O", 0.1798, 0.809, 0.5711], ["O", 0.4031, 0.3676, 0.969], ["O", 0.4225, 0.3151, 0.5809], ["O", 0.786, 0.9718, 0.517], ["O", 0.0536, 0.4902, 0.6888], ["O", 0.0063, 0.3793, 0.6127], ["O", 0.1343, 0.7253, 0.6887], ["O", 0.1406, 0.2737, 0.7252], ["O", 0.572, 0.0041, 0.4916], ["Ti", 0.5201, 0.4003, 0.7136], ["Ti", 0.439, 0.6036, 0.6323], ["O", 0.789, 0.1186, 0.946], ["Ti", 0.2716, 0.256, 0.6787], ["O", 0.9457, 0.804, 0.5536], ["O", 0.7847, 0.6797, 0.9058], ["O", 0.8646, 0.8398, 0.9787], ["O", 0.2016, 0.4857, 0.5702], ["O", 0.0873, 0.6332, 0.6106], ["Ti", 0.5795, 0.2792, 0.5661], ["Al", 0.1131, 0.1316, 0.5328], ["O", 0.7011, 0.8346, 0.8137], ["O", 0.0398, 0.1426, 0.6435], ["O", 0.918, 0.2273, 0.8065], ["O", 0.4372, 0.7148, 0.6898], ["Ti", 0.5412, 0.3818, 0.9303], ["O", 0.4705, 0.5499, 0.9176], ["O", 0.4369, 0.4987, 0.8409], ["Ti", 0.3562, 0.1512, 0.5715], ["Ti", 0.0425, 0.9172, 0.5726], ["Ti", 0.6075, 0.6208, 0.9115], ["O", 0.3429, 0.5602, 0.7546], ["O", 0.9102, 0.9867, 0.5909], ["O", 0.35, 0.995, 0.5588]]}, "definitions": "The barrier for holes is the channel's valence edge less the insulator's, and that for electrons is the insulator's conduction edge less the channel's. By our own rule, the glass's valence edge passes over one filled level for every 20 anions, which in oxides usually puts it 0.2 to 0.7 eV under the highest, and with nitrogen can put it further. Its conduction edge passes over up to as many empty levels that are spread over fewer than ten atoms.", "run_times": ["r²SCAN and HSE06 on the channel's crystal in our DFT code (8 atoms): 279 s on 16 vCPUs (AMD EPYC).", "melt, quench and vibrations of the glass with PET-MAD, 6 runs (116 atoms): 2,775 to 2,867 s each on 4 vCPUs (AMD EPYC).", "r²SCAN relaxation of the glass in our DFT code, 6 runs (116 atoms): 217 to 786 s each on 16 vCPUs (AMD EPYC, Intel Xeon).", "levels of the glass in our DFT code, once with HSE06 and twice with dielectric-dependent PBE0, 6 runs (116 atoms): 371 to 501 s each on 16 vCPUs (AMD EPYC, Intel Xeon).", "melt and quench of the insulator on the channel with PET-MAD, 10 runs (245 atoms): 866 to 1,718 s each on 16 vCPUs (AMD EPYC, Intel Xeon).", "r²SCAN relaxation of the stack in our DFT code, 10 runs (245 atoms): 226 to 738 s each on 16 vCPUs (AMD EPYC, Intel Xeon)."]}